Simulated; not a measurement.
{"formula": "CaTiRuO6", "space_group": "P-3", "property": "electronic permittivity and Born charges", "method": {"name": "HSE06 perturbation theory, with the ions held, on the structure from r²SCAN, in its magnetic order and averaged over that order's domains", "program": "dft", "known_error": "In our tests of HSE06 on 15 magnetic insulators, beside four in which it gave no value or didn't finish, the electronic permittivity was typically 6% from the measured one, and no crystal's mean error was much over 10%, except in two compounds of Eu, whose values were 20 and 51% too high, but no tested crystal had a moment on a 4d or 5d metal."}, "notes": ["HSE06, or a U, can also open a gap in a crystal that is really a metal, and an insulator's response then doesn't apply to it.", "The indices and the reflectance, at normal incidence, hold well below the gap and above the vibrations, and the polarisability is by Clausius and Mossotti's relation. A single permittivity is a mean over directions, and the single index and the reflectance follow from the mean electronic permittivity. The principal indices are listed lowest first, and the birefringence is their spread.", "Tensors have x along a and y in the plane of a and b, and a Born tensor is that of the atom at its site's listed position, with a row for each direction of the field. An element's sites are numbered in the structure's order.", "The structure's stability wasn't tested in HSE06.", "The remaining notes are on the crystal's structure and ground state.", "Without a U, r²SCAN can turn an insulating oxide or halide with moments into a metal.", "r²SCAN can give a metal moments that are too large, or that the real one lacks, and can choose the wrong order."], "caution": "Some of these results are doubtful; see the notes after them.", "structure": {"cell": {"a": 5.101, "c": 9.966}, "sites": [["Ca", "1a", 0, 0, 0], ["Ca", "1b", 0, 0, 0.5], ["Ti", "2d", "1/3", "2/3", 0.2363], ["Ru", "2d", "1/3", "2/3", 0.7396], ["O", "6g", 0.005, 0.3742, 0.6414], ["O", "6g", 0.0076, 0.6371, 0.8541]], "relaxed_in": "r²SCAN", "starting_structure": "a calculated one from the Alexandria database"}, "values": {"electronic_permittivity": 7.3, "refractive_index": 2.7, "principal_refractive_indices": [1.997, 2.992, 2.992], "birefringence": 0.995, "reflectance_below_the_gap": 0.211, "electronic_polarisability_Å3_per_formula_unit": 18.2, "electronic_permittivity_tensor": [[8.95, 0, 0], [0, 8.95, 0], [0, 0, 3.99]], "born_charges_e": [{"site": "Ca1", "mean": 3.01, "tensor": [[2.53, -0.11, 0], [0.11, 2.53, 0], [0, 0, 3.99]]}, {"site": "Ca2", "mean": 2.9, "tensor": [[2.75, 1.04, 0], [-1.04, 2.75, 0], [0, 0, 3.21]]}, {"site": "Ti", "mean": 5.92, "tensor": [[8.29, -0.69, 0], [0.69, 8.29, 0], [0, 0, 1.18]]}, {"site": "Ru", "mean": 7.24, "tensor": [[9.1, -1.7, 0], [1.7, 9.1, 0], [0, 0, 3.52]]}, {"site": "O1", "mean": -2.59, "tensor": [[-3.53, -0.46, -0.19], [-1.49, -3.05, -1.31], [-0.11, -0.49, -1.2]]}, {"site": "O2", "mean": -2.78, "tensor": [[-4.22, -0.84, 0.51], [-1.09, -2.55, -0.42], [0.78, -0.4, -1.57]]}]}, "ground_state": {"method": "r²SCAN", "program": "dft", "energy_above_hull_meV_per_atom": 75, "magnetic_order": "ferromagnetic"}, "notes_on_the_results": {"notes": ["The crystal has no gap in r²SCAN, and a separate run found one of 0.91 eV in HSE06.", "Where the gap without exact exchange is narrow or closed, as it is here, HSE06's electronic permittivity can be far off.", "The remaining notes are on the crystal's structure and ground state.", "The crystal's relaxation began in space group P-31c with 18 atoms in the primitive cell, and didn't keep that symmetry.", "The ground state's Fermi level lies about 0.3 eV below a gap of about 0.6 eV, with 2 holes between them for every 18 atoms.", "The ground state leaves out spin–orbit coupling, which is strong on Ru, and can change or remove the moments, and with them the order and any gap."]}, "run_times": {"this_property": ["HSE06 single point (18 atoms, 50 k-points, spin-polarised): 6.9 min on 16 vCPUs (Intel Xeon).", "HSE06 DFPT permittivity and Born charges with their ground state (18 atoms, 50 k-points, further k-points of its own for the field's response, spin-polarised): 28 min on 32 vCPUs (Intel Xeon).", "Together these used 17 vCPU-hours."]}}